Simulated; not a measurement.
{"formula": "Th6RuSn2", "space_group": "P-62m", "property": "optical response and colour of a metal", "method": {"name": "r²SCAN", "program": "dft", "known_error": "In our tests on 21 metals, its reflectance near 633 nm missed the measured one by 4 percentage points in the median, but by 19 to 28 in copper, TiN and AuAl₂, and in an earlier test by 38 in VN."}, "notes": ["The spectrum is that of independent particles, without local fields or spin–orbit coupling. The free electrons' damping isn't calculated, but taken as 0.1 eV. The transitions between bands are smeared by 0.1 eV, and their lifetimes, which would smooth peaks and dips, are left out.", "A reflectance is a flat surface's at normal incidence, and the colour is that of its mirror reflection in daylight. They and ε are means over polarisations. The film is free-standing and has that mean ε, and the sunlight is AM1.5G. The sphere is far smaller than the wavelength, and a value for a range is a mean over photon energy.", "The lowest plasmon is taken as the first energy at which ε₁ rises through zero with an ε₂ under 2, or under 5 if that zero is sharp. The strongest peak of energy loss can lie far higher. Over 8 eV ε₁ often grazes zero, so the plasmon can be many eV wide, and another zero could have counted. Its energy hasn't been tested against measurement."], "values": {"unscreened_plasma_energy_of_free_electrons_eV": 2.69, "least_unscreened_plasma_energy_over_polarisations_eV": 2.13, "polarisation_of_plasmon_and_onset": "along c", "lowest_plasmon_eV": 13.88, "interband_onset_eV": null, "reflectance_percent": {"450 nm": 58, "550 nm": 61, "633 nm": 68, "650 nm": 68}, "permittivity_at_633_nm": {"ε1": -12, "ε2": 22}, "interband_ε2": {"0.5 eV": 146, "0.75 eV": 91, "1 eV": 62, "1.25 eV": 43, "1.5 eV": 36, "2 eV": 21, "3 eV": 14, "5 eV": 7.3}, "plasmonic_quality_−ε1/ε2_at_633_nm": 0.55, "colour_CIELAB": {"L*": 83, "a*": 2, "b*": 4, "C*": 5}, "sunlight_absorbed_by_an_opaque_piece_percent": 33, "daylight_through_a_10_nm_film_percent": 21, "width_of_hyperbolic_range_eV": 0.0, "absorption_of_a_small_sphere_in_water_um2_per_um3": {"400 to 700 nm": 15, "700 to 1350 nm": 3.4}, "mean_interband_ε2_from_800_to_2500_nm": 69}, "structure": {"cell": {"a": 8.677, "c": 4.016}, "sites": [["Th", "3f", 0.4087, 0, 0], ["Th", "3g", 0.7571, 0, 0.5], ["Ru", "1a", 0, 0, 0], ["Sn", "2d", "1/3", "2/3", 0.5]], "relaxed_in": "r²SCAN", "starting_structure": "a calculated one from the Alexandria database"}, "ground_state": {"method": "r²SCAN", "program": "dft", "energy_above_hull_meV_per_atom": 13, "magnetic_order": "none"}, "notes_on_the_results": {"notes": ["The free electrons' plasma energy is 2.69 eV (2.1 across c and 3.6 along c). The plasmon is given for light polarised along c, where the crystal conducts best. With the transitions between bands, the lowest plasmon lies at 13.88 eV, where that polarisation's ε₁ rises through zero and ε₂, with the free electrons' part, is 0.54.", "For light polarised along c, the ε₂ of the transitions between bands is already over 1 at 0.3 eV, the lowest energy that is looked at, so no onset is given. A clear window, in which it stays under 1 just above the plasmon, is looked for only where the plasmon lies under 5 eV.", "At 633 nm, depending on the polarisation, it reflects 64% across c and 74% along c, a contrast of 10 points.", "The absorption of a small sphere of it in water has no strong, clear peak between 0.5 and 5 eV, but rises to 74 μm² per μm³ by 5 eV. The sphere's plasmon needs ε₁ near −3.5 and a small ε₂.", "From 0.3 eV, the lowest energy that is looked at, to 0.59 eV, ε₁ is negative for one polarisation and positive for another. But to count as hyperbolic it has to be larger in size than ε₂ in both, and no such range is 0.05 eV wide. Within that stretch it comes nearest at 0.30 eV, where ε is 54 + 183i across c and −44 + 254i along c."]}, "run_times": {"this_property": ["r²SCAN single point with independent-particle optics (9 atoms, 275 k-points, 208 bands, k·p interpolation between the k-points): 3.9 min on 4 vCPUs (Intel Xeon)."]}}